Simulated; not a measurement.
{"material": "amorphous SiO₂/largely crystalline HfO₂ with an oxide layer of 75% Tm and 25% Po", "family": "dipole layers between amorphous silica and largely crystalline hafnia", "design": {"dopant": "Po", "codopant": "Tm", "share": 75}, "added_cations_1e14_per_cm2": {"Po": 1.81, "Tm": 5.44}, "method": "Learned potentials made this structure. NEP89 quenched the two films, and PET-MAD relaxed them, and then, with every mass set to 25 u, melted the middle of the stack at 5000 K, held it at 3200 K for 4.5 ps, cooled it to 1400 K in 9 ps and then to 100 K, and relaxed it. r²SCAN in our DFT code at 500 eV (PAW, Γ point, dipole correction) then relaxed it for up to 12 steps, towards 0.12 eV/Å. Atoms tagged 0 stayed where the potentials put them, and those tagged 2 moved as one body. The undoped stacks' and crystalline oxides' values were calculated beforehand in our DFT code, with the same PAW files. A threshold shift is the vacuum step of a blank, which is the same stack with a layer of HfO₂, less this stack's. The learned potential is poor for open 4f shells, so it melted Lu in place of Tm, and only the DFT relaxation tells the two apart. There Tm is trivalent, with its 4f electrons held in the core, so their levels are left out of the gap.", "check_against_measurements": "This method missed its check: for six elements, differences between mean shifts were 0.32 V off, where 0.25 was allowed and predicting no change gives 0.44. That supports a large change's direction, and not its size. The other quantities are unchecked. No measured shift was compared for Po. No measured shift was compared for Tm.", "limits": "There is no silicon channel, gate metal or fixed charge, and the layer was put at the interface by hand. The potentials have no explicit long-range electrostatics. PET-MAD's energies favour large dipoles more than r²SCAN's do, so it probably exaggerates differences between layers. The slab's free faces can set its gap. The melt's height is fixed by an assumed volume for each oxide, which the added thickness mostly repeats.", "note": "This is one small glass. Its step scatters from glass to glass by 0.6 to 1.2 V, depending on the layer, so only the mean of many is a prediction. A state's shares are as our DFT code divides it among the atoms, and another division would give other shares.", "caution": "Some of these results are doubtful; see the notes after them.", "zero_of_the_shifts": "The blank only adds HfO₂ to HfO₂, which should shift nothing, yet its vacuum step lies 0.26 ± 0.05 V from that of the stack with no layer, for an unknown cause. So the zero of these shifts is unsure by about that much, and those from the blank were mostly more negative than the measured ones.", "threshold_shift_of_all_cells_V": {"mean": -0.529, "standard_error": 0.073, "cells": 125, "mean_from_the_stack_with_no_layer": -0.262}, "r2SCAN": {"vacuum_step_hafnia_less_silica_eV": -0.47, "slab_gap_eV": 3.204, "highest_filled_state_shares": {"Si": 0.0, "O": 0.96, "Hf": 0.04, "Po": 0.0, "Tm": 0.0}, "lowest_empty_state_shares": {"Si": 0.04, "O": 0.48, "Hf": 0.0, "Po": 0.47, "Tm": 0.0}, "threshold_shift_V": -1.038, "largest_force_left_eV_per_angstrom": 0.048, "dopants": {"Po": {"effective_coordination_number": 3.72, "oxygen_bond_angstrom": 2.068, "share_of_its_oxygens_on_Si": 0.75, "share_of_its_oxygens_on_Hf": 0.25}, "Tm": {"effective_coordination_number": 5.62, "oxygen_bond_angstrom": 2.225, "share_of_its_oxygens_on_Si": 0.63, "share_of_its_oxygens_on_Hf": 0.59}}, "Si_O_Si_bridges": 37, "oxygens_on_one_Si": 23, "O_O_bonds": 0}, "structure_from_the_learned_potentials": {"cell_angstrom": [10.5, 10.5, 29.0], "elements": "Si O O O O O O Si O Si O O Si O Si Si O O O O O O O Si O Si Si Si O Si O O Si O Si O O O Si Si O O O O O O Si Si O O O O O O Si Si O O O O O Si Si O O O O Si O Si O Si O Hf Hf O Hf Hf Hf O O Hf Hf O O Hf Hf O Hf O O O O O O O Hf O Hf Hf O O O Hf O O O O O O Hf O O Hf O O O Hf O O O Hf O O O Hf O Hf O O O O O O O Hf Hf O Hf Hf O O O O O O Po Po O O Tm Tm O Tm Tm O O O Tm O O O O Tm O", "tags": "000101010101000101100110101010011100000101101001111000110010110010111110122221212221221211212122211112212211221111111222222112211121212112212111111111111111111111111", "positions_angstrom": [[4.192, 7.309, 6.243], [10.113, 2.678, 6.919], [5.676, 0.878, 5.121], [4.335, 4.592, 12.053], [7.445, 2.252, 6.627], [0.988, 0.797, 13.279], [2.158, 2.069, 6.398], [1.694, 1.001, 14.747], [2.629, 6.923, 6.016], [5.508, 3.556, 12.679], [1.363, 6.406, 8.344], [2.35, 5.667, 10.759], [7.486, 5.762, 8.577], [6.693, 7.176, 8.464], [5.198, 10.013, 5.94], [8.157, 0.348, 9.775], [8.448, 8.192, 6.377], [7.998, 5.675, 10.14], [6.833, 7.41, 14.076], [10.499, 6.681, 5.976], [5.989, 3.708, 5.253], [3.671, 3.32, 9.998], [2.349, 8.243, 10.147], [3.377, 1.341, 7.193], [4.074, 10.312, 11.338], [1.363, 6.176, 6.716], [8.468, 2.041, 15.24], [5.959, 2.256, 6.003], [5.286, 1.974, 12.254], [1.162, 3.162, 7.079], [6.44, 9.789, 6.961], [4.286, 6.244, 16.777], [1.482, 6.868, 9.886], [8.202, 7.992, 11.524], [8.837, 1.728, 7.224], [5.156, 6.067, 5.884], [8.263, 9.516, 8.78], [6.666, 4.734, 7.623], [5.213, 7.354, 9.081], [0.269, 5.881, 15.239], [4.788, 8.552, 5.337], [6.216, 10.04, 12.827], [4.755, 5.815, 9.629], [4.737, 2.256, 7.103], [9.192, 0.344, 11.08], [1.644, 3.34, 8.635], [6.424, 5.077, 6.029], [5.555, 0.475, 11.644], [6.638, 0.524, 10.393], [0.951, 5.315, 16.647], [1.17, 7.169, 14.753], [8.926, 6.031, 7.894], [8.643, 1.626, 8.831], [3.774, 10.405, 6.609], [4.769, 5.05, 15.559], [8.977, 6.567, 11.162], [4.245, 7.67, 7.841], [7.83, 5.786, 5.529], [5.006, 8.292, 10.34], [1.404, 4.589, 6.393], [3.325, 7.926, 12.507], [3.628, 8.714, 11.151], [8.938, 6.659, 6.383], [8.978, 0.225, 6.611], [5.342, 3.684, 14.32], [2.813, 1.052, 8.691], [10.491, 6.907, 10.523], [2.407, 2.333, 9.639], [1.535, 1.88, 10.889], [3.818, 4.847, 10.517], [9.255, 5.817, 12.541], [8.029, 9.513, 7.169], [3.475, 5.344, 14.609], [9.625, 1.471, 23.452], [4.377, 9.304, 22.351], [0.879, 7.865, 23.876], [6.126, 1.469, 23.453], [0.587, 4.972, 18.638], [9.625, 6.72, 23.451], [9.677, 6.4, 18.635], [2.627, 8.188, 22.059], [7.875, 9.307, 22.354], [2.627, 6.717, 23.448], [4.213, 3.791, 20.147], [0.873, 5.425, 23.818], [0.876, 4.054, 22.35], [9.824, 8.341, 19.145], [7.871, 5.427, 23.825], [2.428, 2.237, 19.597], [0.487, 1.335, 19.201], [7.877, 2.619, 23.878], [9.179, 1.178, 16.466], [6.127, 2.94, 22.063], [9.502, 3.694, 18.24], [7.878, 7.868, 23.879], [4.376, 7.866, 23.877], [7.875, 4.057, 22.353], [4.49, 9.079, 20.26], [7.458, 0.214, 17.289], [6.072, 2.687, 19.666], [7.477, 9.198, 15.899], [2.626, 2.937, 22.058], [4.374, 2.616, 23.877], [4.289, 10.348, 18.518], [7.871, 0.178, 23.827], [9.614, 0.218, 21.868], [0.635, 8.804, 17.525], [6.094, 9.283, 18.19], [0.879, 2.616, 23.876], [2.622, 0.213, 21.866], [2.844, 7.703, 19.929], [9.203, 6.082, 15.538], [4.319, 1.362, 19.859], [4.11, 5.001, 18.472], [2.353, 3.635, 18.142], [0.972, 8.615, 20.242], [9.147, 10.005, 18.248], [0.877, 9.304, 22.35], [9.625, 8.192, 22.063], [6.122, 0.217, 21.867], [0.873, 0.175, 23.82], [4.376, 4.055, 22.35], [2.623, 5.463, 21.865], [8.007, 8.548, 20.214], [3.122, 8.669, 18.256], [6.126, 6.717, 23.452], [6.12, 5.466, 21.865], [6.237, 7.873, 19.637], [0.796, 3.668, 20.24], [6.082, 4.146, 18.319], [4.377, 0.174, 23.822], [4.484, 8.911, 15.943], [6.127, 8.19, 22.063], [5.521, 1.194, 17.538], [9.614, 5.467, 21.866], [6.075, 7.802, 16.209], [9.355, 2.457, 19.795], [9.626, 2.941, 22.063], [2.626, 1.468, 23.45], [0.466, 0.314, 17.358], [4.376, 5.424, 23.821], [8.295, 3.622, 15.492], [7.786, 3.669, 20.337], [2.241, 6.077, 18.984], [0.85, 4.716, 14.213], [7.673, 1.5, 19.074], [7.86, 8.969, 13.374], [10.25, 1.868, 12.076], [0.91, 1.961, 15.832], [7.009, 1.314, 15.44], [7.812, 5.212, 13.954], [5.004, 1.911, 15.579], [8.971, 1.639, 13.758], [2.139, 3.702, 15.761], [2.462, 8.233, 16.259], [6.912, 6.91, 17.965], [4.277, 3.764, 16.508], [2.561, 0.838, 18.021], [2.32, 6.183, 13.131], [4.638, 6.558, 19.678], [6.958, 4.083, 12.368], [6.323, 5.629, 15.639], [1.663, 10.116, 15.567], [7.966, 5.087, 17.334], [3.101, 1.8, 14.643]]}, "structure_after_r2SCAN": {"cell_angstrom": [10.5, 10.5, 29.0], "elements": "Si O O O O O O Si O Si O O Si O Si Si O O O O O O O Si O Si Si Si O Si O O Si O Si O O O Si Si O O O O O O Si Si O O O O O O Si Si O O O O O Si Si O O O O Si O Si O Si O Hf Hf O Hf Hf Hf O O Hf Hf O O Hf Hf O Hf O O O O O O O Hf O Hf Hf O O O Hf O O O O O O Hf O O Hf O O O Hf O O O Hf O O O Hf O Hf O O O O O O O Hf Hf O Hf Hf O O O O O O Po Po O O Tm Tm O Tm Tm O O O Tm O O O O Tm O", "tags": "000101010101000101100110101010011100000101101001111000110010110010111110122221212221221211212122211112212211221111111222222112211121212112212111111111111111111111111", "positions_angstrom": [[4.192, 7.309, 6.243], [10.113, 2.678, 6.919], [5.676, 0.878, 5.121], [4.378, 4.467, 11.912], [7.445, 2.252, 6.627], [0.914, 0.486, 13.029], [2.158, 2.069, 6.398], [1.678, 0.63, 14.479], [2.629, 6.923, 6.016], [5.52, 3.37, 12.478], [1.363, 6.406, 8.344], [2.401, 5.548, 10.634], [7.486, 5.762, 8.577], [6.693, 7.176, 8.464], [5.198, 10.013, 5.94], [8.166, 0.332, 9.766], [8.448, 8.192, 6.377], [8.0, 5.597, 10.112], [6.761, 7.151, 13.86], [10.499, 6.681, 5.976], [5.989, 3.708, 5.253], [3.793, 3.287, 9.803], [2.349, 8.162, 10.167], [3.377, 1.341, 7.193], [4.026, 10.165, 11.371], [1.363, 6.176, 6.716], [8.432, 1.776, 15.067], [5.959, 2.256, 6.003], [5.222, 1.789, 12.18], [1.162, 3.162, 7.079], [6.44, 9.789, 6.961], [4.206, 5.938, 16.536], [1.498, 6.794, 9.884], [8.27, 7.897, 11.473], [8.837, 1.728, 7.224], [5.156, 6.067, 5.884], [8.263, 9.516, 8.78], [6.666, 4.734, 7.623], [5.213, 7.354, 9.081], [0.189, 5.514, 14.999], [4.788, 8.552, 5.337], [6.209, 9.864, 12.771], [4.8, 5.789, 9.546], [4.737, 2.256, 7.103], [9.247, 0.305, 11.007], [1.644, 3.34, 8.635], [6.424, 5.077, 6.029], [5.54, 0.292, 11.602], [6.635, 0.427, 10.37], [0.915, 4.971, 16.388], [1.063, 6.812, 14.506], [8.926, 6.031, 7.894], [8.643, 1.626, 8.831], [3.774, 10.405, 6.609], [4.719, 4.752, 15.337], [8.99, 6.463, 11.141], [4.245, 7.67, 7.841], [7.83, 5.786, 5.529], [5.008, 8.201, 10.394], [1.404, 4.589, 6.393], [3.295, 7.698, 12.503], [3.608, 8.573, 11.204], [8.938, 6.659, 6.383], [8.978, 0.225, 6.611], [5.385, 3.501, 14.113], [2.813, 1.052, 8.691], [10.54, 6.763, 10.565], [2.46, 2.35, 9.62], [1.671, 2.028, 10.952], [3.888, 4.783, 10.388], [9.219, 5.648, 12.486], [8.029, 9.513, 7.169], [3.4, 5.01, 14.402], [9.59, 1.08, 23.145], [4.342, 8.913, 22.044], [0.843, 7.474, 23.569], [6.09, 1.078, 23.146], [0.552, 4.593, 18.37], [9.59, 6.329, 23.144], [9.627, 6.008, 18.373], [2.592, 7.796, 21.752], [7.839, 8.916, 22.048], [2.591, 6.326, 23.141], [4.161, 3.398, 19.852], [0.837, 5.033, 23.511], [0.841, 3.662, 22.043], [9.78, 7.963, 18.841], [7.836, 5.036, 23.518], [2.386, 1.837, 19.292], [0.444, 0.94, 18.912], [7.842, 2.228, 23.572], [9.146, 0.883, 16.258], [6.091, 2.548, 21.756], [9.487, 3.312, 17.971], [7.842, 7.477, 23.572], [4.34, 7.474, 23.57], [7.839, 3.666, 22.046], [4.446, 8.718, 19.95], [7.422, -0.114, 17.043], [6.03, 2.314, 19.399], [7.464, 8.854, 15.653], [2.591, 2.546, 21.751], [4.338, 2.225, 23.57], [4.241, 9.96, 18.176], [7.836, -0.213, 23.52], [9.579, -0.173, 21.561], [0.584, 8.416, 17.217], [6.07, 8.914, 17.905], [0.843, 2.224, 23.569], [2.586, -0.178, 21.559], [2.798, 7.332, 19.643], [9.139, 5.734, 15.347], [4.282, 0.972, 19.523], [4.063, 4.632, 18.226], [2.296, 3.252, 17.843], [0.924, 8.239, 19.931], [9.109, 9.638, 17.958], [0.841, 8.912, 22.044], [9.589, 7.801, 21.756], [6.086, -0.174, 21.56], [0.837, -0.216, 23.513], [4.34, 3.664, 22.043], [2.587, 5.072, 21.559], [7.971, 8.196, 19.919], [3.052, 8.293, 17.976], [6.091, 6.326, 23.145], [6.085, 5.075, 21.558], [6.186, 7.524, 19.399], [0.766, 3.265, 19.946], [6.036, 3.781, 18.066], [4.341, -0.217, 23.516], [4.443, 8.627, 15.754], [6.092, 7.799, 21.757], [5.471, 0.82, 17.196], [9.578, 5.076, 21.559], [6.009, 7.484, 16.024], [9.33, 2.069, 19.518], [9.59, 2.55, 21.756], [2.591, 1.077, 23.143], [0.431, -0.062, 17.071], [4.34, 5.032, 23.514], [8.157, 3.327, 15.369], [7.759, 3.293, 20.024], [2.2, 5.695, 18.72], [0.77, 4.338, 13.971], [7.615, 1.121, 18.802], [7.818, 8.752, 13.35], [10.291, 1.791, 11.998], [0.88, 1.573, 15.561], [7.018, 0.956, 15.157], [7.716, 4.953, 13.805], [5.016, 1.608, 15.255], [8.976, 1.521, 13.576], [2.098, 3.334, 15.536], [2.418, 7.84, 15.998], [6.871, 6.562, 17.748], [4.241, 3.438, 16.248], [2.5, 0.453, 17.715], [2.252, 5.874, 12.948], [4.596, 6.191, 19.403], [6.979, 3.829, 12.118], [6.256, 5.367, 15.457], [1.636, 9.726, 15.258], [7.933, 4.738, 17.178], [3.072, 1.453, 14.389]]}, "notes_on_the_results": {"known_limit": "Where our DFT code holds a lanthanide's 4f shell in the core, it uses pslibrary's PAW files with an added f projector. That projector was set by agreement with VASP, so a repeat in VASP isn't wholly independent. "}, "run_times": ["melt and quench of 2 cells with the learned potential PET-MAD, 64 runs (165 atoms): 2,279 to 7,648 s each on 4 vCPUs (AMD EPYC, Intel Xeon).", "r²SCAN relaxation in our DFT code, 127 runs (165 atoms): 363 to 1,879 s each on 16 vCPUs (AMD EPYC, Intel Xeon).", "HSE06 single point in our DFT code, 4 runs (165 atoms): 775 to 1,304 s each on 16 vCPUs (AMD EPYC, Intel Xeon)."]}